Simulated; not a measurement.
{"formula": "C17H16N4S", "space_group": "P-1", "property": "band gap", "method": {"name": "HSE06, without phonons or spin–orbit coupling, but for the values that name the coupling", "program": "dft", "known_error": ""}, "notes": ["Coordinates of k are in the reciprocal axes of the conventional cell."], "values": {"band_gap_eV": 2.48, "gap_type": "indirect", "valence_top_at": "zone-boundary point k = (0.5, 0, 0)", "conduction_bottom_at": "zone-boundary point k = (0.5, 0.5, 0)", "least_direct_gap_eV": 2.54, "least_direct_gap_at": "zone-boundary point k = (0.5, 0.5, 0)", "band_gap_with_spin_orbit_eV": 2.48}, "structure": {"cell": {"a": 8.428, "b": 8.834, "c": 11.233, "alpha": 77.63, "beta": 68.36, "gamma": 70.75}, "sites": [["C", "2i", 0.0017, 0.2949, 0.3682], ["C", "2i", 0.031, 0.8113, 0.4066], ["C", "2i", 0.0911, 0.7853, 0.5141], ["C", "2i", 0.1164, 0.8882, 0.2883], ["C", "2i", 0.1401, 0.3578, 0.3673], ["C", "2i", 0.157, 0.6947, 0.8809], ["C", "2i", 0.1944, 0.3213, 0.4777], ["C", "2i", 0.2252, 0.4554, 0.2622], ["C", "2i", 0.2286, 0.2841, 0.8795], ["C", "2i", 0.2422, 0.8364, 0.4952], ["C", "2i", 0.263, 0.935, 0.2736], ["C", "2i", 0.2667, 0.7542, 0.9271], ["C", "2i", 0.3268, 0.9076, 0.3778], ["C", "2i", 0.3357, 0.3715, 0.4786], ["C", "2i", 0.3616, 0.5062, 0.2645], ["C", "2i", 0.3555, 0.8764, 0.8332], ["C", "2i", 0.4195, 0.461, 0.3726], ["H", "2i", 0.0548, 0.3659, 0.1776], ["H", "2i", 0.0638, 0.9086, 0.2098], ["H", "2i", 0.085, 0.6114, 0.9478], ["H", "2i", 0.1342, 0.2372, 0.6689], ["H", "2i", 0.1795, 0.804, 1.0183], ["H", "2i", 0.1812, 0.4961, 0.1787], ["H", "2i", 0.2579, 0.9796, 0.8042], ["H", "2i", 0.2905, 0.8181, 0.5751], ["H", "2i", 0.3286, 0.9926, 0.1815], ["H", "2i", 0.3649, 0.6488, 0.955], ["H", "2i", 0.3746, 0.338, 0.5645], ["H", "2i", 0.4244, 0.582, 0.1835], ["H", "2i", 0.4434, 0.9436, 0.3656], ["H", "2i", 0.4233, 0.9212, 0.8783], ["H", "2i", 0.4519, 0.8226, 0.7468], ["H", "2i", 0.4699, 0.5019, 0.6279], ["N", "2i", 0.0294, 0.6821, 0.7434], ["N", "2i", 0.1099, 0.2373, 0.5849], ["N", "2i", 0.1441, 0.7408, 0.7678], ["N", "2i", 0.1549, 0.2963, 0.8054], ["S", "2i", 0.326, 0.2682, 0.9847]], "relaxed_in": "r²SCAN+rVV10", "starting_structure": "a measured one from the Crystallography Open Database"}, "ground_state": {"method": "r²SCAN+rVV10", "program": "dft", "energy_above_hull_meV_per_atom": 202, "band_gap_eV": 1.9, "magnetic_order": "none"}, "notes_on_the_results": {"notes": ["Spin–orbit coupling doesn't change the gap in r²SCAN on this structure, and so is taken not to change HSE06's.", "The remaining notes are on the crystal's structure and ground state.", "Its volume ends 6% smaller than in the measured structure from which it began. The calculation leaves out thermal and zero-point expansion."]}, "run_times": {"this_property": ["HSE06 single point with band energies (76 atoms, 12 k-points, bands at 6 k-points): 58 s on 32 vCPUs (Intel Xeon).", "r²SCAN single point, 2 runs (76 atoms): 17 s (18 k-points) and 53 s (60 k-points) on 16 vCPUs (Intel Xeon).", "r²SCAN single point with band energies, 3 runs (76 atoms, 18 k-points): from 8 s (bands at 15 k-points) to 76 s (bands at 70 k-points) on 16 vCPUs, summing to 2.2 min.", "r²SCAN+SOC single point with band energies (76 atoms, 18 k-points, with a search for the band edges over many further k-points): 61 s on 16 vCPUs (Intel Xeon).", "Together these used 1.7 vCPU-hours.", "Of these, the runs added for a study of the band edges with spin–orbit coupling (methods run: r²SCAN, r²SCAN+SOC) used 71 vCPU-minutes.", "A calculation may also rest on runs that weren't added for it."]}}